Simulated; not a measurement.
{"formula": "Ba2Rh2Sb", "space_group": "C2/c", "property": "plasma frequency and Fermi velocity", "method": {"name": "r²SCAN+rVV10", "program": "The DFT code and BoltzTraP2 26.3.1", "known_error": "In our tests on 28 metals, its plasma frequencies missed the measured ones by 13% in the median and were mostly too high, most of all in the magnets Fe and FeSn, at 1.7 and 2.6 times the measured."}, "notes": ["BoltzTraP2 interpolated the bands from 13266 irreducible k-points. The sums over the Fermi surface are at 300 K, without spin–orbit coupling. The plasma frequency is Drude's, unscreened. All electrons are taken to have one mean free path λ, which isn't calculated. Correlations that make electrons heavier are left out."], "values": {"plasma_frequency_eV": 1.51, "rms_fermi_velocity_1e5_m_per_s": 3.59, "resistivity_times_mean_free_path_1e-16_ohm_m2": 84.2, "lowest_plasma_frequency_eV": 1.21, "highest_plasma_frequency_eV": 1.9, "resistivity_times_mean_free_path_along_best_axis_1e-16_ohm_m2": 57.8, "resistivity_times_mean_free_path_along_worst_axis_1e-16_ohm_m2": 112}, "structure": {"cell": {"a": 10.266, "b": 6.255, "c": 8.259, "beta": 101.93}, "sites": [["Ba", "8f", 0.1456, 0.1331, 0.1429], ["Rh", "8f", 0.1318, 0.3665, 0.4992], ["Sb", "4e", 0, 0.6064, 0.25]], "relaxed_in": "r²SCAN+rVV10", "starting_structure": "a calculated one from the Alexandria database"}, "ground_state": {"method": "r²SCAN+rVV10", "program": "dft", "energy_above_hull_meV_per_atom": 78, "magnetic_order": "none"}, "notes_on_the_results": {"notes": ["The plasma frequency is 1.90 eV at 2° from [10−1], 1.32 at 11° from [101] and 1.21 along b, with a root mean square of 1.51. On their own k-mesh, these sums have 0.18 states per eV and atom at the Fermi level.", "The resistivity times λ is 57.8 × 10⁻¹⁶ Ω m² at 2° from [10−1], 107 at 11° from [101] and 112 along b, with a harmonic mean of 84.2."]}, "run_times": {"this_property": ["r²SCAN+rVV10 single point with band energies, 24 runs (10 atoms, 192 k-points): from 13 s (bands at 88 k-points) to 60 s (bands at 1,327 k-points) on 16 vCPUs, summing to 17 min.", "BoltzTraP2, band interpolation and Boltzmann transport, 4 runs (10 atoms, 5 bands): from 2 s (88 irreducible k-points) to 12 s (1,640 irreducible k-points) on 4 vCPUs (AMD EPYC), summing to 21 s.", "BoltzTraP2, band interpolation and Boltzmann transport, 2 runs (10 atoms, 5 bands): 58 s (4,666 irreducible k-points) and 8.7 min (13,266 irreducible k-points) on 32 vCPUs.", "Together these used 9.6 vCPU-hours."]}}